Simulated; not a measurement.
{"material": "amorphous Al₅₃Ta₄₇ oxide", "family": "amorphous high-κ oxides", "design": {"base": "Al", "second": "Ta", "second_percent": 47, "third": null, "third_percent": 0, "fourth": null, "fourth_percent": 0, "nitrogen": 0}, "nominal_atomic_percent": {"Al": 17.85, "O": 66.33, "Ta": 15.82}, "method": "One cell of this glass, which learned potentials quenched from the melt and DFT then relaxed. One cell's values scatter about the glass's. Springs kept the hot anions from pairing. So fast a quench leaves more disorder than a real glass has, and the composition may really crystallise or unmix. VASP then calculated the cells in r²SCAN+rVV10 at one k-point, without spin. A cell counts as relaxed if no force is over 0.15 eV/Å. A learned potential proposes how the ions follow a strain or a field, and directions in which it slides are pinned. That can leave one cell's modulus a fifth too high. The moduli are Voigt's averages, an upper bound. Neighbours are counted within 1.32 times the cation's usual distance to its three nearest anions, and their means are over the cations. The mean bond length averages each kind of bond's median. The formation energy is from the elements' crystals and molecules, whose runs had their own cutoff and k-meshes, with no correction. The electrons' responses are plain r²SCAN's. The spectrum is of independent electrons on a finer mesh, with the empty bands raised by HSE06's shift. Tauc's line is fitted where α is 30,000 to 200,000 per cm, and no gap is given where it ends well below the cells' lowest transitions. The index is at 633 nm, from ε∞ in a finite field, with that spectrum's dispersion.", "check_against_measurements": {"summary": "Against measurements on dense films and bulk glasses of oxides and oxynitrides, this method's mean error, and its root-mean-square error in a change, were: density 1% low and 5% (45 cases); Young's modulus 18% low and 21% (29 cases); index 1% high and 3% (34 cases); dielectric constant κ 3% low and 37% (76 cases); Tauc gap 13% low and 23% (31 cases, and 1 with no value). Over amorphous materials of all sorts, they were 1% high and 2% for 50 bond lengths, and 1% high and 13% for 53 coordination numbers. No formation energy or thermal conductivity was compared.", "properties": {"density": {"bar": "met", "least_change_taken_as_resolved": "12%"}, "Young's modulus": {"bar": "missed, with an error in a change of 21% (23% among films), against a bar of 11% and 64% for predicting no change", "least_change_taken_as_resolved": "26%"}, "refractive index": {"bar": "missed, with an error in a change of 4.1% among films, against a bar of 3.5% and 19% for predicting no change", "least_change_taken_as_resolved": "7%"}, "dielectric constant κ": {"bar": "missed, with an error in a change of 37% (45% among films), against a bar of 15% and 90% for predicting no change", "least_change_taken_as_resolved": "57%"}, "Tauc gap": {"bar": "missed, with an error in a change of 23%, against a bar of 9% and 39% for predicting no change", "least_change_taken_as_resolved": "26%"}, "mean bond length": {"bar": "missed, with an error in a change of 2.7% among films, against a bar of 2% and 22% for predicting no change", "least_change_taken_as_resolved": "4%"}, "mean coordination number": {"bar": "missed, with an error in a change of 13% (15% among films), against a bar of 10% and 69% for predicting no change", "least_change_taken_as_resolved": "17%"}}}, "atoms_in_the_cell": {"Al": 18, "O": 67, "Ta": 16}, "density_g_per_cm3": 5.662, "youngs_modulus_gpa": 90.696, "mean_coordination": 4.794, "mean_bond_length_angstrom": 1.859, "formation_energy_ev_per_atom": -3.078, "static_dielectric_constant": 10.731, "refractive_index": 1.861, "tauc_gap_ev": 5.057, "bulk_modulus_gpa": 69.137, "shear_modulus_gpa": 35.391, "electronic_dielectric_constant": 3.362, "hse06_gap_between_levels_at_gamma_ev": 5.015, "failures": [], "structure_from_the_learned_potential": {"cubic_cell_side_angstrom": 10.938, "positions_angstrom": {"Al": [[7.919, 8.485, 0.627], [3.628, 7.284, 9.253], [1.37, 1.072, 0.916], [0.362, 2.01, 7.627], [7.477, 5.078, 8.255], [7.433, 3.574, 0.485], [7.03, 3.861, 5.09], [3.805, 1.467, 4.053], [4.873, 7.765, 1.008], [1.783, 4.986, 7.575], [10.261, 4.389, 9.252], [5.583, 9.653, 9.889], [1.399, 10.274, 3.35], [1.418, 7.186, 3.234], [3.346, 9.438, 4.86], [8.355, 2.289, 8.895], [10.167, 7.447, 9.794], [5.042, 4.965, 10.607]], "O": [[6.817, 9.619, 8.689], [2.997, 9.608, 6.574], [5.13, 4.647, 4.809], [6.496, 5.056, 0.912], [7.22, 7.556, 4.051], [5.035, 6.986, 6.435], [9.422, 10.123, 8.61], [8.28, 1.178, 10.206], [1.169, 4.542, 9.222], [8.242, 7.131, 1.665], [3.01, 1.633, 0.716], [1.395, 10.33, 1.605], [6.655, 4.486, 6.722], [4.954, 9.091, 4.392], [10.936, 7.387, 4.197], [6.884, 2.145, 1.51], [10.709, 4.191, 4.082], [5.636, 5.081, 8.835], [10.071, 7.61, 8.041], [5.229, 6.82, 2.404], [2.156, 8.7, 3.771], [10.124, 2.608, 8.831], [8.963, 1.966, 3.106], [5.261, 0.216, 10.735], [1.347, 7.101, 1.455], [2.94, 2.934, 3.611], [2.772, 0.089, 4.164], [3.225, 4.852, 0.168], [10.28, 1.125, 6.52], [10.799, 10.686, 3.978], [3.492, 8.782, 0.999], [6.787, 10.282, 2.89], [7.211, 1.868, 7.641], [0.663, 3.592, 6.85], [8.74, 9.988, 0.9], [6.625, 2.104, 4.77], [8.634, 8.879, 6.116], [1.798, 1.039, 7.879], [8.19, 10.88, 4.678], [0.223, 9.288, 6.198], [2.125, 10.073, 9.795], [6.196, 8.748, 0.378], [8.483, 7.921, 10.0], [0.791, 6.095, 6.553], [8.677, 3.35, 5.65], [10.826, 8.825, 10.668], [3.249, 5.971, 8.147], [5.341, 3.154, 10.733], [4.711, 6.746, 10.528], [4.614, 0.611, 8.15], [4.345, 1.737, 5.7], [10.425, 5.82, 10.362], [2.499, 5.908, 3.748], [9.299, 4.856, 7.848], [4.996, 1.286, 2.776], [9.186, 6.136, 5.636], [6.224, 10.348, 6.157], [7.482, 4.673, 3.594], [4.198, 8.945, 8.99], [0.727, 4.383, 1.409], [0.588, 1.885, 2.227], [0.179, 0.841, 10.626], [1.998, 7.282, 10.004], [9.084, 3.735, 1.133], [7.9, 3.862, 9.651], [7.404, 6.841, 7.917], [3.089, 4.409, 6.382]], "Ta": [[9.885, 10.56, 5.566], [6.975, 6.175, 2.609], [6.796, 9.289, 4.524], [10.04, 4.474, 5.91], [1.497, 5.478, 0.15], [3.32, 4.476, 4.499], [10.323, 3.264, 2.457], [7.262, 1.217, 3.195], [4.865, 5.361, 7.016], [8.164, 8.51, 8.071], [10.519, 7.47, 6.034], [1.761, 8.878, 0.275], [2.995, 10.57, 8.146], [5.801, 1.074, 6.711], [4.871, 1.653, 0.818], [9.576, 10.77, 10.357]]}}, "structure_relaxed_by_dft": {"cubic_cell_side_angstrom": 10.931, "positions_angstrom": {"Al": [[7.919, 8.531, 0.675], [3.644, 7.269, 9.237], [1.341, 1.047, 0.907], [0.382, 2.013, 7.655], [7.456, 5.044, 8.266], [7.442, 3.561, 0.5], [7.037, 3.862, 5.087], [3.797, 1.476, 4.056], [4.896, 7.755, 1.002], [1.785, 4.988, 7.57], [10.248, 4.393, 9.264], [5.58, 9.653, 9.874], [1.375, 10.285, 3.372], [1.399, 7.19, 3.232], [3.341, 9.422, 4.853], [8.364, 2.252, 8.903], [10.151, 7.464, 9.771], [5.03, 4.954, 10.59]], "O": [[6.791, 9.645, 8.653], [2.987, 9.592, 6.565], [5.145, 4.663, 4.801], [6.484, 5.029, 0.902], [7.237, 7.531, 4.03], [5.049, 7.01, 6.47], [9.419, 10.124, 8.495], [8.288, 1.095, 10.172], [1.168, 4.566, 9.232], [8.234, 7.113, 1.624], [2.987, 1.592, 0.755], [1.366, 10.312, 1.624], [6.666, 4.504, 6.708], [4.945, 9.054, 4.36], [10.898, 7.351, 4.183], [6.873, 2.13, 1.489], [10.718, 4.173, 4.103], [5.613, 5.025, 8.814], [10.033, 7.587, 8.024], [5.232, 6.794, 2.395], [2.122, 8.703, 3.784], [10.13, 2.613, 8.853], [8.943, 1.984, 3.118], [5.244, 0.212, 10.712], [1.319, 7.124, 1.455], [2.942, 2.932, 3.574], [2.772, 0.088, 4.159], [3.229, 4.897, 0.187], [10.313, 1.161, 6.512], [10.773, 10.699, 4.011], [3.517, 8.769, 1.021], [6.82, 10.247, 2.87], [7.231, 1.866, 7.629], [0.684, 3.594, 6.876], [8.799, 10.0, 0.949], [6.62, 2.104, 4.782], [8.586, 8.841, 6.092], [1.814, 1.045, 7.901], [8.164, 10.876, 4.699], [0.186, 9.263, 6.206], [2.186, 10.109, 9.835], [6.203, 8.762, 0.374], [8.514, 8.077, 10.011], [0.779, 6.099, 6.564], [8.671, 3.321, 5.648], [10.862, 8.845, 10.59], [3.251, 5.952, 8.145], [5.263, 3.145, 10.729], [4.748, 6.748, 10.5], [4.623, 0.626, 8.128], [4.323, 1.776, 5.703], [10.401, 5.844, 10.35], [2.489, 5.92, 3.722], [9.278, 4.831, 7.856], [5.013, 1.279, 2.8], [9.153, 6.094, 5.63], [6.183, 10.354, 6.125], [7.497, 4.643, 3.575], [4.201, 8.933, 8.978], [0.717, 4.396, 1.414], [0.572, 1.876, 2.216], [0.166, 0.81, 10.588], [2.026, 7.291, 10.003], [9.093, 3.73, 1.117], [7.874, 3.818, 9.654], [7.41, 6.819, 8.021], [3.071, 4.448, 6.338]], "Ta": [[9.864, 10.57, 5.604], [6.983, 6.158, 2.599], [6.787, 9.266, 4.517], [10.032, 4.446, 5.933], [1.49, 5.501, 0.157], [3.325, 4.483, 4.456], [10.316, 3.265, 2.466], [7.25, 1.206, 3.198], [4.859, 5.359, 6.982], [8.135, 8.519, 8.05], [10.476, 7.443, 6.022], [1.793, 8.885, 0.291], [3.017, 10.565, 8.139], [5.812, 1.108, 6.679], [4.855, 1.638, 0.826], [9.593, 10.677, 10.31]]}}, "run_times": ["melt and quench on the learned potential PET-MAD-S 1.6 (with VASP's single points, to correct its pressure), 6 runs (101 atoms): 3,006 to 5,783 s each on 4 vCPUs (AMD EPYC, Intel Xeon).", "r²SCAN+rVV10 relaxation in VASP, 6 runs (101 atoms): 255 to 994 s each on 16 vCPUs (AMD EPYC, Intel Xeon).", "r²SCAN response to a field in VASP, 4 runs (101 atoms): 1,113 to 2,173 s each on 16 vCPUs (AMD EPYC, Intel Xeon).", "r²SCAN+rVV10 force constants in VASP, 4 runs (101 atoms): 535 to 836 s each on 16 vCPUs (AMD EPYC, Intel Xeon).", "r²SCAN+rVV10 elastic constants in VASP, 5 runs (101 atoms): 642 to 928 s each on 16 vCPUs (AMD EPYC, Intel Xeon).", "HSE06 levels in VASP, 4 runs (101 atoms): 156 to 222 s each on 16 vCPUs (AMD EPYC, Intel Xeon).", "r²SCAN optical spectrum in VASP, 4 runs (101 atoms): 575 to 915 s each on 16 vCPUs (AMD EPYC, Intel Xeon).", "r²SCAN+rVV10 elastic constants in VASP, with no result: 787 s on 16 vCPUs (Intel Xeon)."]}